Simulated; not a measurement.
{"formula": "C13H9NO4", "space_group": "P-1", "property": "electric field gradients and quadrupole couplings", "method": {"name": "r²SCAN+rVV10", "program": "dft", "known_error": "In our tests on 74 crystals, 83 quadrupole couplings of various elements lay typically 10% from the measured ones, and within 25% four times in five, though small ones can be far off."}, "notes": ["The gradients are for atoms at rest. Vzz is the tensor's principal value of largest size. A coupling is the size of eQVzz/h, for the isotope's tabulated quadrupole moment Q (Stone, IAEA, INDC(NDS)-0833, 2021). A site's number counts its element's sites in the structure's order.", "Our tests had no ²H, and no ¹⁴N in a molecule. Where water or a CH₃, NH₃ or NH₄ group turns, a measured coupling is an average, and can be far smaller."], "caution": "Some of these results are doubtful; see the notes after them.", "values": {"sites": {"C1": {"Vzz_1e21_V_per_m2": 1.88, "asymmetry": 0.23}, "C2": {"Vzz_1e21_V_per_m2": 2.44, "asymmetry": 0.15}, "C3": {"Vzz_1e21_V_per_m2": -3.85, "asymmetry": 0.67}, "C4": {"Vzz_1e21_V_per_m2": 2.04, "asymmetry": 0.42}, "C5": {"Vzz_1e21_V_per_m2": -3.46, "asymmetry": 0.11}, "C6": {"Vzz_1e21_V_per_m2": 3.03, "asymmetry": 0.04}, "C7": {"Vzz_1e21_V_per_m2": 2.14, "asymmetry": 0.34}, "C8": {"Vzz_1e21_V_per_m2": 2.13, "asymmetry": 0.21}, "C9": {"Vzz_1e21_V_per_m2": 3.07, "asymmetry": 0.08}, "C10": {"Vzz_1e21_V_per_m2": 3.45, "asymmetry": 0.23}, "C11": {"Vzz_1e21_V_per_m2": 4.89, "asymmetry": 0.12}, "C12": {"Vzz_1e21_V_per_m2": 2.32, "asymmetry": 0.28}, "C13": {"Vzz_1e21_V_per_m2": 3.05, "asymmetry": 0.17}, "H1": {"Vzz_1e21_V_per_m2": 2.95, "asymmetry": 0.1, "isotope": "2H", "quadrupole_coupling_size_MHz": 0.204, "highest_NQR_line_MHz": 0.158}, "H2": {"Vzz_1e21_V_per_m2": 2.64, "asymmetry": 0.08, "isotope": "2H", "quadrupole_coupling_size_MHz": 0.183, "highest_NQR_line_MHz": 0.141}, "H3": {"Vzz_1e21_V_per_m2": 2.85, "asymmetry": 0.06, "isotope": "2H", "quadrupole_coupling_size_MHz": 0.197, "highest_NQR_line_MHz": 0.151}, "H4": {"Vzz_1e21_V_per_m2": 2.8, "asymmetry": 0.07, "isotope": "2H", "quadrupole_coupling_size_MHz": 0.194, "highest_NQR_line_MHz": 0.149}, "H5": {"Vzz_1e21_V_per_m2": 2.65, "asymmetry": 0.09, "isotope": "2H", "quadrupole_coupling_size_MHz": 0.183, "highest_NQR_line_MHz": 0.142}, "H6": {"Vzz_1e21_V_per_m2": 2.8, "asymmetry": 0.04, "isotope": "2H", "quadrupole_coupling_size_MHz": 0.193, "highest_NQR_line_MHz": 0.147}, "H7": {"Vzz_1e21_V_per_m2": 2.7, "asymmetry": 0.1, "isotope": "2H", "quadrupole_coupling_size_MHz": 0.187, "highest_NQR_line_MHz": 0.144}, "H8": {"Vzz_1e21_V_per_m2": 2.97, "asymmetry": 0.07, "isotope": "2H", "quadrupole_coupling_size_MHz": 0.205, "highest_NQR_line_MHz": 0.157}, "H9": {"Vzz_1e21_V_per_m2": 2.89, "asymmetry": 0.05, "isotope": "2H", "quadrupole_coupling_size_MHz": 0.2, "highest_NQR_line_MHz": 0.152}, "O1": {"Vzz_1e21_V_per_m2": 17.0, "asymmetry": 0.54, "isotope": "17O", "quadrupole_coupling_size_MHz": 10.5, "highest_NQR_line_MHz": 3.0}, "O2": {"Vzz_1e21_V_per_m2": 16.7, "asymmetry": 0.55, "isotope": "17O", "quadrupole_coupling_size_MHz": 10.3, "highest_NQR_line_MHz": 2.94}, "O3": {"Vzz_1e21_V_per_m2": -21.6, "asymmetry": 0.81, "isotope": "17O", "quadrupole_coupling_size_MHz": 13.3, "highest_NQR_line_MHz": 3.64}, "O4": {"Vzz_1e21_V_per_m2": -20.2, "asymmetry": 0.99, "isotope": "17O", "quadrupole_coupling_size_MHz": 12.5, "highest_NQR_line_MHz": 3.32}, "N": {"Vzz_1e21_V_per_m2": 1.92, "asymmetry": 0.26, "Vzz_axis": "at 28° to its shortest bond (to O)", "isotope": "14N", "quadrupole_coupling_size_MHz": 0.947, "highest_NQR_line_MHz": 0.771}}}, "structure": {"cell": {"a": 6.867, "b": 8.591, "c": 9.353, "alpha": 68.68, "beta": 79.23, "gamma": 75.98}, "sites": [["C", "2i", 0.0145, 0.3533, 0.2248], ["C", "2i", 0.0164, 0.7728, 0.4527], ["C", "2i", 0.0303, 0.8393, 0.2908], ["C", "2i", 0.1354, 0.3237, 0.4618], ["C", "2i", 0.1355, 0.7384, 0.6934], ["C", "2i", 0.1493, 0.3841, 0.3017], ["C", "2i", 0.1544, 0.8053, 0.5283], ["C", "2i", 0.1708, 0.9369, 0.2049], ["C", "2i", 0.2356, 0.29, 0.7041], ["C", "2i", 0.2613, 0.3551, 0.5482], ["C", "2i", 0.2691, 0.6997, 0.9227], ["C", "2i", 0.2998, 0.9035, 0.4405], ["C", "2i", 0.3056, 0.9685, 0.2821], ["H", "2i", 0.0327, 0.3964, 0.1001], ["H", "2i", 0.1244, 0.7439, 0.9813], ["H", "2i", 0.1755, 0.9899, 0.0803], ["H", "2i", 0.2665, 0.4553, 0.2371], ["H", "2i", 0.2995, 0.5609, 0.9561], ["H", "2i", 0.3758, 0.4314, 0.4919], ["H", "2i", 0.3904, 0.74, 0.952], ["H", "2i", 0.4046, 0.9271, 0.4996], ["H", "2i", 0.4151, 0.0467, 0.2144], ["O", "2i", 0.1007, 0.1903, 0.7882], ["O", "2i", 0.2696, 0.7739, 0.7587], ["O", "2i", 0.3158, 0.2562, 0.9403], ["O", "2i", 0.4779, 0.4129, 0.7356], ["N", "2i", 0.35, 0.3214, 0.7982]], "relaxed_in": "r²SCAN+rVV10", "starting_structure": "a measured one from the Crystallography Open Database"}, "ground_state": {"method": "r²SCAN+rVV10", "program": "dft", "energy_above_hull_meV_per_atom": 372, "magnetic_order": "none"}, "notes_on_the_results": {"notes": ["By Löwdin's projections, N's p orbital along the axis of Vzz holds 0.97 electrons, and the two across it 1.16 each on average. These counts move charge from anions to cations, so they compare only between sites with like neighbours, and to about 0.03 electron. In our tests an imbalance of under 0.2 electron followed the gradient poorly.", "Where the asymmetry is near 1, Vzz's sign and axis say little.", "The remaining notes are on the crystal's structure and ground state.", "Its volume ends 7% smaller than in the measured structure from which it began. The calculation leaves out thermal and zero-point expansion.", "In our tests on crystals of molecules, so narrow a gap in r²SCAN+rVV10 was typically 25 to 40% narrower than HSE06's, which may itself be too narrow."]}, "run_times": {"this_property": ["r²SCAN+rVV10 single point with electric field gradients (54 atoms, 90 k-points): 14 s on 16 vCPUs (AMD EPYC).", "r²SCAN+rVV10 single point (54 atoms, 90 k-points): 43 s on 16 vCPUs (Intel Xeon).", "Together these used 15 vCPU-minutes."]}}